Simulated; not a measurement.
{"formula": "Ho2GeI2", "space_group": "R-3m", "property": "Bader charges", "method": {"name": "r²SCAN+rVV10, with Bader's analysis of the density", "program": "our DFT code", "known_error": "In our tests on ten compounds of lanthanides with 4f in the core, our DFT code's charge on the lanthanide was 0.03 to 0.08 e higher than VASP's, and no other element's differed by more."}, "notes": ["A Bader charge is not an oxidation state: in a salt it's usually smaller, and in an alloy it also counts how the atoms share the space.", "Our own script averages the atoms' charges, and gives any maximum of the density on a bond between two like atoms of a non-metal or metalloid to those atoms.", "The values leave out spin–orbit coupling.", "The remaining notes are on the crystal's structure and ground state.", "Ho is calculated as trivalent, with its 4f electrons held in the core, so their moment and levels are left out. Its PAW file is pslibrary's, regenerated with an added f projector that was set by agreement with VASP.", "With spin–orbit coupling a gap in r²SCAN+rVV10 is usually too narrow, so it needn't be nearer the real one than the gap without.", "The ground state's values with spin–orbit coupling are our DFT code's without it, plus the changes that VASP finds in r²SCAN, since our DFT code can't add it with our PAW files that hold 4f electrons in the core."], "caution": "The crystal's structure or ground state is in some doubt; see the notes after the results.", "values": {"mean_charges_e": {"Ho": 1.7, "Ge": -2.01, "I": -0.69}, "mean_basin_volumes_Å3": {"Ho": 17.2, "Ge": 33.5, "I": 45.3}}, "structure": {"cell": {"a": 4.18, "c": 31.461}, "sites": [["Ho", "6c", 0, 0, 0.3821], ["Ge", "3a", 0, 0, 0], ["I", "6c", 0, 0, 0.2214]], "relaxed_in": "r²SCAN+rVV10", "starting_structure": "a calculated one, made by putting other elements into a structure from the Materials Project or the Crystallography Open Database and relaxing it with the learned potential PET-OMat"}, "ground_state": {"method": "r²SCAN+rVV10", "program": "our DFT code", "energy_above_hull_meV_per_atom": 0, "magnetic_order_without_4f_moments": "none"}, "notes_on_the_results": {"notes": ["The remaining notes are on the crystal's structure and ground state.", "Learned potentials relaxed some other structures of this formula and put them higher, and DFT didn't calculate them, so one may still be lower.", "The ground state's band edges weren't searched for again with spin–orbit coupling, so its gap with that may be too wide.", "In r²SCAN+rVV10, a gap as narrow as this crystal's is often half the real one, or less."]}, "run_times": {"this_property": ["Our DFT code, r²SCAN+rVV10 single point with Bader charges (5 atoms, 338 k-points): 24 s on 4 vCPUs (Intel Xeon)."]}}